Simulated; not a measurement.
{"formula": "MnCO3", "space_group": "R-3c", "property": "the formation energy and the cohesive energy", "method": {"name": "the RPA on formation and cohesion, starting from the crystal as relaxed in r²SCAN+U (U = 1.7 eV on Mn)", "program": "VASP 6.6.1", "as_run": ["VASP calculated the energy by the RPA, with exact exchange, on r²SCAN's orbitals, for the structure that r²SCAN+U relaxed, and moved no atom."], "by_quantity": ["formation energy: RPA; from α-Mn and O₂ molecules", "cohesive energy: RPA"], "in_general": "Exact exchange plus correlation in the random-phase approximation (RPA), on r²SCAN's orbitals, for the relaxed crystal, its elements and most free atoms, without vibrations. It takes metals and magnets. In our tests it missed 41 measured formation enthalpies by 0.05 eV per atom on average, and r²SCAN by 0.07. Twelve light insulators' cohesive energies were 0.1 to 0.4 eV per atom below the measurements in Goldzak et al. (2022). VASP gives the exchange and correlation energies. In a second check, our DFT code repeats them for the crystal and most elements, but no free atom. Our own scripts combine and extrapolate runs with several cutoffs, k-meshes, boxes and frozen cores.", "caveats": ["In our tests on six magnetic compounds with O, S or F and no f element, VASP's RPA missed the measured formation enthalpies by 0.05 eV per atom on average (r²SCAN by 0.08), and bound NiO 0.12 too weakly.", "The error is judged from the changes with the k-mesh and from tests against a second program. The cohesive energy's error also has an allowance for the free atoms, which is largest, and partly a guess, for an open d shell. Both errors leave out the RPA's own error.", "The RPA's orbitals, r²SCAN's and not PBEsol's, were chosen here partly because they matched measured energies and volumes slightly better, in tests that may have included this crystal."]}, "notes": ["VASP calculated the energy by the RPA, with exact exchange, on r²SCAN's orbitals, for the structure that r²SCAN+U relaxed, and moved no atom.", "In our tests on six magnetic compounds with O, S or F and no f element, VASP's RPA missed the measured formation enthalpies by 0.05 eV per atom on average (r²SCAN by 0.08), and bound NiO 0.12 too weakly. Our DFT code's RPA bound NiO and MnO 0.03 and 0.09 more weakly than VASP's did, so a formation energy's error allows 0.03 eV for each μB.", "The error is judged from the changes with the k-mesh and from tests against a second program. The cohesive energy's error also has an allowance for the free atoms, which is largest, and partly a guess, for an open d shell. Both errors leave out the RPA's own error. The calculations went as far as 64 k-points for MnCO₃."], "values": {"formation_energy_by_the_RPA_in_eV_per_atom": "-1.79 (from α-Mn and O₂ molecules)", "cohesive_energy_by_the_RPA_in_eV_per_atom": 5.17}, "structure": {"cell": {"a": 4.788, "c": 15.629}, "sites": [["Mn", "6b", 0, 0, 0], ["C", "6a", 0, 0, 0.25], ["O", "18e", 0.2686, 0, 0.25]], "relaxed_in": "r²SCAN+U (U = 1.7 eV on Mn)", "starting_structure": "a measured one from the Crystallography Open Database"}, "notes_on_the_results": {"notes": ["Formation energy by the RPA: −1.79 ± 0.04 eV per atom, from α-Mn (space group I-43m), graphite (space group P6_3/mmc) and O₂ molecules, whose energies were found beforehand. That form of Mn is over our size limit for this set-up of the RPA, so its energy is taken as that of antiferromagnetic γ-Mn (space group I4/mmm), less the 64 meV per atom by which PBE puts that above it. r²SCAN makes the moments of metallic Mn too large, so the magnetic part of its energy is the RPA's on PBEsol's orbitals, which in VASP lowers the metal's energy by 0.03 eV for each Mn atom. Solid C is as r²SCAN+rVV10 relaxed it, and Mn as PBE did.", "r²SCAN+U itself gives a formation energy of −1.855 eV per atom, from Mn's fitted energy and O₂'s fitted energy.", "Cohesive energy by the RPA: 5.17 ± 0.06 eV per atom, from free atoms, without zero-point motion. For comparison, it gives 2.46 for α-Mn, 7.10 for graphite and 2.46 for O₂ molecules, in eV per atom.", "On the same structure as the RPA, exact exchange alone gives 3.3 eV per atom.", "MnCO₃ was run with spin, in the magnetic order that it was relaxed in, and r²SCAN's orbitals give it up to 4.4 μB on an atom."], "on_the_method": {"uncertainty_of_the_calculation": {"formation energy": "0.04 eV per atom", "cohesive energy": "0.06 eV per atom"}}}, "run_times": {"this_calculation": ["Choice of k-meshes: 1 s on 4 vCPUs (Intel Xeon).", "VASP, r²SCAN ground state, 2 runs (10 atoms, spin-polarised): 27 s (2×2×2 k-mesh) and 3.1 min (6×6×6 k-mesh) on 16 vCPUs (AMD EPYC).", "VASP, RPA@r²SCAN total energy with its ground state (10 atoms, 2×2×2 k-mesh, 540 eV cutoff, all bands, 360 eV response cutoff, spin-polarised): 40 min on 32 vCPUs (AMD EPYC).", "VASP, RPA@r²SCAN total energy at reduced cutoffs with its ground state (10 atoms, 2×2×2 k-mesh, 400 eV cutoff, bands to 220 eV, 150 eV response cutoff, spin-polarised): 3.1 min on 16 vCPUs (Intel Xeon).", "VASP, RPA@r²SCAN total energy at reduced cutoffs with its ground state, 2 runs (10 atoms, 400 eV cutoff, bands to 220 eV, 150 eV response cutoff, spin-polarised): 7.6 min (3×3×3 k-mesh) and 28 min (4×4×4 k-mesh) on 32 vCPUs.", "Together these used 42 vCPU-hours."]}}